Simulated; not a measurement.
{"formula": "Rb2BaPuO5", "space_group": "Immm", "property": "altermagnetism and spin splitting", "method": {"name": "r²SCAN+U (U = 1 eV on Pu)", "program": "dft", "known_error": "Its classing of a given order agreed with a second analysis for all 137 antiferromagnets in our tests, so it is as sure as the calculated order and structure."}, "notes": ["The values leave out spin–orbit coupling.", "The remaining notes are on the crystal's structure and ground state.", "The moments on plutonium are the spins alone, without the orbital moment, which opposes the spin and is usually as large or larger. The real moments on plutonium, and their order, may be quite different, or they may vanish.", "r²SCAN+U can choose the wrong magnetic order, or give one to a crystal that really has none."], "structure": {"cell": {"a": 4.284, "b": 6.071, "c": 13.318}, "sites": [["Rb", "4i", 0, 0, 0.2805], ["Ba", "2b", 0, 0.5, 0.5], ["Pu", "2d", 0.5, 0, 0.5], ["O", "2c", 0.5, 0.5, 0], ["O", "8l", 0, 0.2582, 0.1041]], "relaxed_in": "r²SCAN+U (U = 1 eV on Pu)", "starting_structure": "a calculated one from the Alexandria database"}, "values": {"is_altermagnet": false, "largest_spin_moment_within_a_sphere_μB": 2.07}, "ground_state": {"method": "r²SCAN+U", "program": "dft", "energy_above_hull_meV_per_atom": 20, "magnetic_order": "antiferromagnetic"}, "notes_on_the_results": {"notes": ["In the calculated order, spins are opposed in all of the Pu–Pu pairs at 4.28 Å and in all at 6.07 Å. The real crystal's pattern can be another.", "It isn't an altermagnet, since a translation takes one spin's atoms to the other's, which makes the two spins' bands the same at every k-point. None of the orders that were searched is one."]}}